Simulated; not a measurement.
{"formula": "Y12Fe6Al", "space_group": "Im-3", "property": "magnetic ground state among collinear orders", "method": {"name": "r²SCAN", "program": "dft", "known_error": "On metals of V to Ni other than oxides and halides in our tests, it told rightly whether a magnet has a net moment or is an antiferromagnet in 82 of 96, made strong magnets' net moments 14% too large on average, and gave moments to 13 of 22 that have no magnetic order. Its competing phases and elements may have used any of our builds. Put on one zero, their energies agreed within 0.13 meV per atom in nine of ten, but about one magnetic run in fifty ended in another state."}, "notes": ["The moments are spins alone, and a site's is that within a sphere whose radius is about 0.4 of its atom's shortest bond.", "Moments that are too large can reverse the polarisation's sign, as they do in iron.", "r²SCAN puts the magnetic metals Cr, Fe and Co too low in energy beside many of their compounds, so one that has been made can seem unstable, most of all where that element is among its competing phases.", "In our tests r²SCAN made most magnetic metals' net moments too large, a few by over half. A weak moment can be several times too large, and even a large one may not be real."], "caution": "Some of these results are doubtful; see the notes after them.", "structure": {"cell": {"a": 9.808}, "sites": [["Y", "24g", 0, 0.1925, 0.2948], ["Fe", "12e", 0.1118, 0, 0.5], ["Al", "2a", 0, 0, 0]], "relaxed_in": "r²SCAN", "starting_structure": "a calculated one from the Alexandria database"}, "values": {"magnetic_order": "ferromagnetic", "kind_of_order_is_decided_in_this_method": true, "net_moment_μB_per_formula_unit": 9.01, "magnetisation_T": 0.22, "site_moments_μB": {"Y": -0.14, "Fe": 2.27, "Al": 0.03}, "spin_polarisation_at_fermi_level_percent": -12, "list_of_orders": [{"order": "parallel spins", "energy_meV_per_magnetic_atom": 0}, {"order": "spins opposed in none of the Fe–Fe pairs at 2.19 Å, 1/3 at 3.96 Å and all at 7.45 Å", "energy_meV_per_magnetic_atom": 43}, {"order": "spins opposed in none of the Fe–Fe pairs at 2.19 Å, 2/3 at 3.96 Å and none at 7.45 Å", "energy_meV_per_magnetic_atom": 76}, {"order": "spins opposed in none of the Fe–Fe pairs at 2.19 Å, all at 3.96 Å and all at 7.45 Å", "energy_meV_per_magnetic_atom": 130}, {"order": "spins opposed in all of the Fe–Fe pairs at 2.19 Å, half at 3.96 Å and all at 7.45 Å", "energy_meV_per_magnetic_atom": 247}]}, "ground_state": {"method": "r²SCAN", "program": "dft", "energy_above_hull_meV_per_atom": 85}, "notes_on_the_results": {"notes": ["By their coarse meshes of k-points, the list's energies can be several meV off.", "The polarisation is averaged over about 0.1 eV, and is negative since it favours the minority spin.", "This is the lowest state found from 12 collinear starts. The list's distances and energies, per Fe, are from rougher runs with fewer k-points, on the structure relaxed from parallel spins. With the two compared states relaxed and with the full k-points, the best other state lies 40 meV per Fe higher. The list leaves out further states, from +252 up."]}}